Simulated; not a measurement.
{"title": "SnH₄(g) → SnH₃* + H*, at the two atoms of one dimer (bare Ge and bare Ge) on otherwise Cl-covered Ge(001)-2×1", "sort": "dissociative adsorption", "process": "epitaxy on Ge from the vapour, or its doping, pretreatment or contamination", "equation": "SnH₄(g) → SnH₃* + H*", "surface": "Cl-covered Ge(001)-2×1: rows of dimers, eight to a cell. Each dangling bond bears Cl, except at the reacting site. The site is the two atoms of one dimer (Ge and Ge), which are bare. What it costs to uncover a site isn't counted. In the equation, * marks a group on the surface.", "molecules": ["stannane"], "series": [{"series": "dissociative adsorption, as the cover of the other sites changes (reaction: SnH₄(g) → SnH₃* + H*; crystal: Ge; face: (001)-2×1; at the two atoms of one dimer (bare Ge and bare Ge))", "what_changes": "the cover of the other sites", "here": "Cl"}, {"series": "dissociative adsorption, as the crystal changes (reaction: SnH₄(g) → SnH₃* + H*; face: (001)-2×1; cover of the other sites: Cl; site: the two atoms of one dimer)", "what_changes": "the crystal", "here": "Ge, at the two atoms of one dimer (bare Ge and bare Ge)"}, {"series": "dissociative adsorption, as the reaction changes (crystal: Ge; face: (001)-2×1; cover of the other sites: Cl; at the two atoms of one dimer (bare Ge and bare Ge))", "what_changes": "the reaction", "here": "SnH₄(g) → SnH₃* + H*"}], "method": {"slab": "The slab has 7 atomic layers, and was built at the bulk's r²SCAN+rVV10 lattice constants. Its lowest two layers are held, as is the underside's ending of H. The top's reconstruction and cover were chosen, and weren't tested against others. For this record DFT relaxed all but the 64 held atoms of the slab's 158 (Ge₁₁₂H₃₂Cl₁₄), in a periodic cell of 16.00 by 16.00 Å at 90° (2.56 nm²) that is 27.5 Å high.", "dft": "Plane-wave PAW DFT in our DFT code, with a cutoff of 510 eV (around which the plane waves fade out), the single k-point (0.25, 0.25), Gaussian smearing of 0.02 eV and a dipole correction. Each gas is one molecule in a box, at the same cutoff. Structures were converged on r²SCAN+rVV10's own forces, to 0.03 eV/Å unless a doubt says otherwise, by our optimiser, in which a learned potential only chooses the next point. Each energy is then a single point with a search for lower electronic states, magnetic ones included. The values in HSE06-D3(BJ), rev-vdW-DF2 and RPBE are such single points on r²SCAN+rVV10's structures, and not those methods' own minima or saddles. RPBE has no dispersion term, so can put a state that dispersion binds, as it does a large adsorbed molecule, far too high.", "search": "Paths were searched with the potential PET-MAD (PET-MAD-S 1.6, learned from r²SCAN without spin), with D3(BJ) added. From 2 choices of reacting atoms it relaxed 97 poses with the bonds half made, tried to climb from 4 of them to saddles, and drove the bonds from 10 other starts, and found 7 paths, repeats included. 2 of the lowest paths were then tried in DFT. The record gives one that runs downhill from the gas if there is one, and otherwise the lowest, preferring those without side reactions. Each saddle has a negative curvature in DFT, and was followed down on both sides. A lower path, or another reaction altogether, may exist. Any barrier between the gas and the path's start wasn't searched for in DFT.", "clusters": "A value “on a cluster” is the slab's in HSE06-D3(BJ), plus the named method's less HSE06-D3(BJ)'s on H16Ge9Sn, which is cut from each structure around the reacting atoms, with H on its 12 cut bonds. A gas is its own cluster. Those runs are our DFT code's, all-electron and scalar-relativistic, with the functionals in x2c-TZVPPall with added diffuse functions, and with no counterpoise correction. Whatever the cluster leaves out, such as most of a molecule's binding by dispersion, stays the hybrid's. As a test of the cut, the change from r²SCAN+rVV10 to HSE06-D3(BJ) in the barrier differs by 0.02 eV between cluster and slab, or 9% of that value.", "zero_point_terms": "They are harmonic, from the vibrations of 11 atoms at and around the reacting bonds, with all the others held. Each is for r²SCAN+rVV10's own states, and needn't suit a method whose value is between others.", "warnings": "The optimiser's points go through the program's interface for dynamics, which can warn of a trajectory's energy whenever the search jumps to an unrelated structure. A real change of electronic state at a given structure shows against its single point, and is then listed as a doubt."}, "known_errors": ["This sort of step missed our check against measurements. Against 3 measured activation energies of hydrides' and HCl's sticking on Si(001) and Ge(001), with zero-point terms added and the lowest of our mechanisms for each, r²SCAN+rVV10 was off by 0.33 eV on average (98% of their mean size), and too low in each. On the same structures the error was 0.26 eV (77%) in HSE06-D3(BJ), 0.21 eV (62%) in rev-vdW-DF2, 0.19 eV (57%) in RPBE. An apparent activation energy of sticking is only a rough measure of the saddle's energy from the gas.", "In 94 random steps of this kind, a second search with two to four times the tries found a path more than 0.1 eV lower, or one with no barrier, in 6, where barriers averaged 1.0 eV. Six slower ones hadn't ended, and neither search can find a mechanism that wasn't among its routes.", "On our structures, mostly of non-metals, VASP's single points repeated 133 of r²SCAN+rVV10's barriers to 0.008 eV on average (1% of their mean size), and 159 reaction energies to 0.012 eV (1%). A finer k-mesh moved such values by under 0.01 eV on average (under 1%), and by 0.17 eV at most.", "Energies are electronic ones, extrapolated to no smearing, with no zero-point, thermal or entropy terms and no spin–orbit coupling. They hold for this slab and coverage, and the slab's size wasn't varied for this case."], "reacting_bonds": {"site_and_mechanism": "SnH₃ goes to a surface Ge atom and H to the other", "bonds_to_form": ["Sn159–Ge12", "H160–Ge11"], "bonds_to_break": ["Sn159–H160"]}, "outcome": "One saddle was found on the path.", "values": [{"quantity": "barrier", "definition": "The energy of the saddle less that of the path's start.", "eV": {"r²SCAN+rVV10": 0.21, "HSE06-D3(BJ)": 0.24, "rev-vdW-DF2": 0.3, "RPBE": 0.3, "ωB97M-V on a cluster": 0.34}, "agreement": "The slab's 3 methods with dispersion span 0.09 eV, or 43% of r²SCAN+rVV10's value.", "zero_point_term_to_add_eV": {"r²SCAN+rVV10": -0.02}}, {"quantity": "saddle's energy from the gas", "definition": "The energy of the saddle less that of the reactants apart. It's negative where the saddle lies below the gas's level.", "eV": {"r²SCAN+rVV10": -0.71, "HSE06-D3(BJ)": -0.78, "rev-vdW-DF2": -0.49, "RPBE": 0.01, "ωB97M-V on a cluster": -0.61}, "agreement": "The slab's 3 methods with dispersion agree on the sign, and span 0.29 eV, or 41% of r²SCAN+rVV10's value.", "zero_point_term_to_add_eV": {"r²SCAN+rVV10": 0.03}}, {"quantity": "reverse barrier", "definition": "The energy of the saddle less that of the path's end.", "eV": {"r²SCAN+rVV10": 1.44, "HSE06-D3(BJ)": 1.47, "rev-vdW-DF2": 1.21, "RPBE": 1.18, "ωB97M-V on a cluster": 1.62}, "agreement": "The slab's 3 methods with dispersion span 0.26 eV, or 18% of r²SCAN+rVV10's value.", "zero_point_term_to_add_eV": {"r²SCAN+rVV10": -0.05}}, {"quantity": "adsorption energy", "definition": "The energy of the path's start less that of the reactants apart. It's negative where the gas binds, before it reacts. Only places near the reacting sites were searched.", "eV": {"r²SCAN+rVV10": -0.92, "HSE06-D3(BJ)": -1.02, "rev-vdW-DF2": -0.79, "RPBE": -0.29, "ωB97M-V on a cluster": -0.95}, "agreement": "The slab's 3 methods with dispersion agree on the sign, and span 0.23 eV, or 25% of r²SCAN+rVV10's value. RPBE, without dispersion, has the same sign as r²SCAN+rVV10.", "zero_point_term_to_add_eV": {"r²SCAN+rVV10": 0.04}}, {"quantity": "reaction energy", "definition": "The energy of the path's end less that of the reactants apart. It's negative where the step releases energy. The product is the minimum in which this path ends, and may not be the lowest.", "eV": {"r²SCAN+rVV10": -2.15, "HSE06-D3(BJ)": -2.25, "rev-vdW-DF2": -1.7, "RPBE": -1.17, "ωB97M-V on a cluster": -2.23}, "agreement": "The slab's 3 methods with dispersion agree on the sign, and span 0.55 eV, or 26% of r²SCAN+rVV10's value. RPBE, without dispersion, has the same sign as r²SCAN+rVV10.", "zero_point_term_to_add_eV": {"r²SCAN+rVV10": 0.07}}], "rate_constants": {"about": "log₁₀ of rates in s⁻¹ over one saddle at one site, by harmonic transition-state theory. Each takes its method's energies, and r²SCAN+rVV10's quantum vibrations of the atoms that the zero-point terms cover, with those under 50 cm⁻¹ raised to that. The spread is that of the methods with dispersion. It isn't the whole error, since tunnelling, other paths, anharmonic motion and the other atoms' entropy are left out. None is given where a barrier is too low for the theory, or from a molecule that the method binds by under 3kT. They haven't been checked against measurements, and aren't rates of growth or etching.", "tables": [{"of": "From the path's start over the saddle. The molecule can desorb instead, so this doesn't rank gases by how readily they react.", "rates": [{"celsius": 300, "log10_per_second": {"r²SCAN+rVV10": 10.6, "HSE06-D3(BJ)": 10.3, "rev-vdW-DF2": 9.8, "RPBE": 9.8, "ωB97M-V on a cluster": 9.4}, "spread_in_decades": 1.2}, {"celsius": 400, "log10_per_second": {"r²SCAN+rVV10": 10.9, "HSE06-D3(BJ)": 10.6, "rev-vdW-DF2": 10.2, "RPBE": 10.2, "ωB97M-V on a cluster": 9.8}, "spread_in_decades": 1.1}, {"celsius": 500, "log10_per_second": {"r²SCAN+rVV10": 11.0, "HSE06-D3(BJ)": 10.8, "rev-vdW-DF2": 10.4, "RPBE": 10.4, "ωB97M-V on a cluster": 10.2}, "spread_in_decades": 0.8}]}, {"of": "Backwards from the path's end over the saddle.", "rates": [{"celsius": 300, "log10_per_second": {"r²SCAN+rVV10": 0.6, "HSE06-D3(BJ)": 0.3, "rev-vdW-DF2": 2.6, "RPBE": 2.9, "ωB97M-V on a cluster": -1.0}, "spread_in_decades": 3.6}, {"celsius": 400, "log10_per_second": {"r²SCAN+rVV10": 2.5, "HSE06-D3(BJ)": 2.2, "rev-vdW-DF2": 4.1, "RPBE": 4.4, "ωB97M-V on a cluster": 1.1}, "spread_in_decades": 3.0}, {"celsius": 500, "log10_per_second": {"r²SCAN+rVV10": 3.8, "HSE06-D3(BJ)": 3.6, "rev-vdW-DF2": 5.3, "RPBE": 5.5, "ωB97M-V on a cluster": 2.6}, "spread_in_decades": 2.7}]}]}, "states": {"about": "All of these are r²SCAN+rVV10's, unless a key names another method. An atom's number is its place in the cell, and a bonded neighbour is any atom within about 1.3 times the sum of the covalent radii, which at a saddle can be a mere contact. Energies count from the surface before the step, with any arriving gas far away. An imaginary wavenumber is from DFT's curvature along a direction that the optimiser's model gave, so its size is a lower limit. Stiff vibrations are the harmonic ones above 1300 cm⁻¹, of the atoms around the reacting bonds alone. Bader's charges are left out where their basins were doubtful, and on a slab with covalent bonds between like atoms, where their signs can mislead. Löwdin's are on another scale, and are too positive by the electrons that their orbitals miss, as their mean shows. A slab's gap and edges are those of the whole thin slab at its k-points, surface states and underside included, so they aren't the material's own. Those points omit Γ, so they can overstate even the slab's gap, and serve only to compare states. Where a molecule has no bound empty level, its LUMO is a state of its box. The dipole is the whole cell's, and is positive where its positive end is on top.", "in_order": [{"state": "the surface before the step", "is": "a minimum", "bonded_neighbours_Å": {"Ge11": "Ge23 2.43, Ge27 2.44, Ge12 2.53", "Ge12": "Ge11 2.53, Ge28 2.53, Ge24 2.53"}, "loewdin_charges_e": {"Ge11": 0.26, "Ge12": 0.01, "mean of all atoms": 0.03}, "gap_eV": {"r²SCAN+rVV10": 1.1, "HSE06-D3(BJ)": 1.51}, "band_edges_from_the_vacuum_eV": {"r²SCAN+rVV10": {"highest_filled": -6.46, "lowest_empty": -5.36}, "HSE06-D3(BJ)": {"highest_filled": -6.7, "lowest_empty": -5.19}}, "dipole_e_Å": -1.9}, {"state": "the arriving gas", "is": "a molecule of SnH₄", "lengths_Å": {"Sn159–H160": 1.7}, "stiff_vibrations_per_cm": [1944, 1950, 1950, 1950], "bonded_neighbours_Å": {"Sn159": "H160 1.70, H162 1.70, H163 1.71, H161 1.71", "H160": "Sn159 1.70"}, "loewdin_charges_e": {"Sn159": 0.6, "H160": -0.1, "mean of all atoms": 0.04}, "homo_lumo_gap_eV": {"r²SCAN+rVV10": 7.91, "HSE06-D3(BJ)": 8.1}}, {"state": "the path's start", "is": "a minimum", "energy_eV": -0.92, "lengths_Å": {"Sn159–Ge12": 3.86, "H160–Ge11": 1.75, "Sn159–H160": 1.86}, "stiff_vibrations_per_cm": [1532, 1958, 1994, 2005], "bonded_neighbours_Å": {"Ge11": "H160 1.75, Ge23 2.46, Ge27 2.46, Ge12 2.58, Sn159 3.26", "Ge12": "Ge28 2.52, Ge24 2.52, Ge11 2.58", "Sn159": "H163 1.69, H162 1.69, H161 1.70, H160 1.86, Ge11 3.26", "H160": "Ge11 1.75, Sn159 1.86"}, "loewdin_charges_e": {"Ge11": 0.15, "Ge12": -0.06, "Sn159": 0.79, "H160": -0.08, "mean of all atoms": 0.03}, "gap_eV": {"r²SCAN+rVV10": 1.68, "HSE06-D3(BJ)": 2.08}, "dipole_e_Å": -1.3, "other_bonds_since_the_reactants": "Ge11–Sn159 formed"}, {"state": "the saddle", "is": "a saddle", "energy_eV": -0.71, "lengths_Å": {"Sn159–Ge12": 3.14, "H160–Ge11": 1.62, "Sn159–H160": 2.11}, "angles_deg": {"H160–Sn159–Ge12": 74, "Sn159–H160–Ge11": 118}, "imaginary_wavenumber_per_cm": 92, "stiff_vibrations_per_cm": [1688, 1915, 1945, 1984], "bonded_neighbours_Å": {"Ge11": "H160 1.62, Ge27 2.45, Ge23 2.45, Ge12 2.55, Sn159 3.20", "Ge12": "Ge28 2.50, Ge24 2.50, Ge11 2.55, Sn159 3.14", "Sn159": "H162 1.70, H163 1.70, H161 1.71, H160 2.11, Ge12 3.14, Ge11 3.20", "H160": "Ge11 1.62, Sn159 2.11"}, "loewdin_charges_e": {"Ge11": 0.1, "Ge12": -0.12, "Sn159": 0.77, "H160": -0.04, "mean of all atoms": 0.03}, "gap_eV": {"r²SCAN+rVV10": 1.63, "HSE06-D3(BJ)": 2.01}, "dipole_e_Å": -1.42}, {"state": "the path's end", "is": "a minimum", "energy_eV": -2.15, "lengths_Å": {"Sn159–Ge12": 2.64, "H160–Ge11": 1.53, "Sn159–H160": 4.15}, "stiff_vibrations_per_cm": [1931, 1960, 1972, 2090], "bonded_neighbours_Å": {"Ge11": "H160 1.53, Ge23 2.45, Ge27 2.45, Ge12 2.51", "Ge12": "Ge28 2.46, Ge24 2.46, Ge11 2.51, Sn159 2.64", "Sn159": "H163 1.70, H162 1.70, H161 1.71, Ge12 2.64", "H160": "Ge11 1.53"}, "loewdin_charges_e": {"Ge11": 0.13, "Ge12": -0.06, "Sn159": 0.55, "H160": 0.01, "mean of all atoms": 0.03}, "gap_eV": {"r²SCAN+rVV10": 1.74, "HSE06-D3(BJ)": 2.15}, "dipole_e_Å": -1.7}]}, "structures": {"about": "Positions in Å of the reacting groups and the atoms that hold them, with the vacuum along +z. The slab is periodic in its plane, so two bonded atoms may be printed a cell apart. The minima and saddles are r²SCAN+rVV10's.", "the path's start": "Ge11 9.00 8.00 15.18; Ge12 11.50 8.00 15.82; Ge23 8.10 6.01 14.05; Ge24 11.89 6.16 14.13; Ge27 8.10 9.99 14.05; Ge28 11.89 9.84 14.13; Sn159 8.65 8.02 18.42; H160 8.07 8.01 16.66; H161 7.11 8.06 19.15; H162 9.51 6.57 18.56; H163 9.56 9.44 18.53", "the saddle": "Ge11 8.92 8.00 15.20; Ge12 11.42 8.00 15.69; Ge23 8.10 6.00 14.04; Ge24 11.89 6.13 14.11; Ge27 8.10 10.00 14.04; Ge28 11.89 9.87 14.11; Sn159 9.68 8.06 18.31; H160 8.31 8.01 16.70; H161 8.13 8.20 19.02; H162 10.35 6.52 18.54; H163 10.59 9.47 18.58", "the path's end": "Ge11 8.77 8.00 15.39; Ge12 11.28 8.01 15.47; Ge23 8.12 6.04 14.08; Ge24 11.89 6.06 14.11; Ge27 8.11 9.96 14.07; Ge28 11.88 9.95 14.09; Sn159 12.16 8.25 17.95; H160 8.18 8.01 16.80; H161 10.82 8.85 18.82; H162 12.64 6.72 18.52; H163 13.45 9.36 17.93"}, "run_times": ["relaxations with the learned potential PET-MAD and D3(BJ) (158 atoms): 47 s on 8 vCPUs (AMD EPYC).", "r²SCAN+rVV10 relaxation in our DFT code, with the learned potential PET-MAD choosing the steps, 5 runs (158 to 163 atoms): 113 to 200 s each on 16 vCPUs (AMD EPYC, Intel Xeon).", "r²SCAN+rVV10 single point in our DFT code, with a search for lower electronic states, 8 runs (158 to 163 atoms): 208 to 507 s each on 16 vCPUs (AMD EPYC, Intel Xeon, Intel Xeon 6975P-C).", "search for the step's paths with the learned potential PET-MAD and D3(BJ) (163 atoms): 1,992 s on 16 vCPUs (AMD EPYC).", "r²SCAN+rVV10 relaxation of a molecule in our DFT code, with the learned potential PET-MAD choosing the steps (5 atoms): 16 s on 8 vCPUs (AMD EPYC).", "r²SCAN+rVV10 single point of a molecule in our DFT code, with a search for lower electronic states (5 atoms): 17 s on 8 vCPUs (AMD EPYC).", "r²SCAN+rVV10 search for saddles and their ends in our DFT code, with the learned potential PET-MAD choosing the steps (163 atoms): 2,799 s on 16 vCPUs (Intel Xeon).", "rev-vdW-DF2 single point of a molecule in our DFT code, with a search for lower electronic states (5 atoms): 12 s on 8 vCPUs (AMD EPYC).", "RPBE single point of a molecule in our DFT code, with a search for lower electronic states (5 atoms): 8 s on 8 vCPUs (AMD EPYC).", "HSE06-D3(BJ) single point of a molecule in our DFT code, with a search for lower electronic states (5 atoms): 15 s on 8 vCPUs (AMD EPYC).", "rev-vdW-DF2 single point in our DFT code, with a search for lower electronic states (158 atoms): 143 s on 16 vCPUs (AMD EPYC).", "RPBE single point in our DFT code, with a search for lower electronic states (158 atoms): 155 s on 16 vCPUs (AMD EPYC).", "HSE06-D3(BJ) single point in our DFT code, with a search for lower electronic states (158 atoms): 40 s on one H200.", "rev-vdW-DF2 single points on 3 structures in our DFT code, with a search for lower electronic states (163 atoms): 709 s on 16 vCPUs (AMD EPYC).", "RPBE single points on 3 structures in our DFT code, with a search for lower electronic states (163 atoms): 1,572 s on 16 vCPUs (Intel Xeon).", "HSE06-D3(BJ) single points on 3 structures in our DFT code, with a search for lower electronic states (163 atoms): 133 s on one H100.", "r²SCAN+rVV10 force constants by finite differences in our DFT code, 4 runs (158 to 163 atoms): 837 to 3,316 s each on 16 vCPUs (AMD EPYC, Intel Xeon, Intel Xeon 6975P-C).", "r²SCAN+rVV10 force constants by finite differences in our DFT code (5 atoms): 55 s on 8 vCPUs (AMD EPYC).", "single points of a molecule or a capped cluster in HSE06-D3(BJ), ωB97M-V, r²SCAN+rVV10, in a triple-zeta basis, in our DFT code, 2 runs (5 to 21 atoms): 6 to 35 s each on 8 vCPUs (AMD EPYC).", "single points of a molecule or a capped cluster in HSE06-D3(BJ), ωB97M-V, r²SCAN+rVV10, in a triple-zeta basis, in our DFT code, 3 runs (26 atoms): 37 to 51 s each on 16 vCPUs (AMD EPYC, Intel Xeon Platinum 8488C)."]}